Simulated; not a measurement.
{"formula": "TaO2", "space_group": "P4_2/mnm", "property": "dilute substitutional solute", "of": {"solute": "Y", "on_the_site_of": "Ta"}, "method": {"name": "r²SCAN supercell, relaxed in a fixed cell and corrected for its strain", "program": "dft", "known_error": "In pure non-magnetic metals, plain r²SCAN missed 22 measured heats of solution by 0.13 eV on average and up to 0.5, 32 changes of volume by 0.6 Å³ and up to 3.8, with transition metals' the worst, and 18 bindings with a vacancy by 0.07 eV and up to 0.2, and all three heats at saturation were 0.3 to 0.7 eV too high; no compound was checked."}, "notes": ["One atom of Y took the place of one of Ta in a supercell of 72 atoms that repeats every 9.9 Å, and the atoms were relaxed in the fixed cell.", "The values leave out spin–orbit coupling.", "The remaining notes are on the crystal's structure and ground state.", "A real form can lie above another if it is made at high pressure or temperature. DFT can also misrank two forms, as r²SCAN puts rutile above anatase, and hcp Co above bcc."], "values": {"heat_of_solution_from_its_element_eV": null, "heat_of_solution_at_saturation_eV": null, "change_of_volume_Å3_per_solute_atom": null, "strongest_binding_with_a_neighbouring_vacancy_that_is_not_rare_at_that_chemical_potential_eV": null}, "structure": {"cell": {"a": 4.964, "c": 2.852}, "sites": [["Ta", "2a", 0, 0, 0], ["O", "4f", 0.285, 0.285, 0]], "relaxed_in": "r²SCAN", "starting_structure": "a calculated one from the Materials Project"}, "ground_state": {"method": "r²SCAN", "program": "dft", "energy_above_hull_meV_per_atom": 84, "magnetic_order": "none"}, "notes_on_the_results": {"notes": ["With the Y on Ta, a check fails. The crystal itself has a lower form, into which the defect lets it relax. With the atom put back, the supercell of 72 atoms relaxes to 22 meV per atom under the crystal, or 1.58 eV in all. There Ta has moved furthest, by 0.15 Å, and to within 0.1 Å the space group is P2_1/c. It seems to shift the Fermi level of so small a supercell, which can make its energy far too high. With a lone vacancy of O, a check fails. The crystal itself has a lower form, into which the defect lets it relax. With the atom put back, the supercell of 72 atoms relaxes to 22 meV per atom under the crystal, or 1.58 eV in all. There Ta has moved furthest, by 0.15 Å, and to within 0.1 Å the space group is P2_1/c. So the numbers below are only as calculated, and none counts as a value.", "Its heat of solution on Ta is −2.82 eV, counted from hcp Y (space group P6_3/mmc, ferromagnetic in r²SCAN, unlike the real metal; the moments lower that metal by about 40 meV per Y atom), so dissolving it gives off heat. By these energies the host lies above a mixture of other phases, and so can't grow in equilibrium. The conditions that those would set stand in for its growth, with a chemical potential, counted from the element at 0 K, of −0.11 eV for Ta. At saturation the heat on Ta is 1.46 eV, with chemical potentials, counted from the elements at 0 K, of −4.28 eV for Y and −0.11 eV for Ta, in equilibrium with solid Ta₄O₅ (structure by analogy), solid Ta₂O₅ (structure by analogy) and solid YTa₇O₁₉ from the Materials Project. That heat depends on how stable solid Ta₄O₅ and solid Ta₂O₅ really are, for which only a predicted structure was used. The higher the heat at saturation, the less dissolves there. The other elements' sites weren't calculated, and may be cheaper. The host lies 84 meV per atom above its competing phases of other formulas, and is taken as level with them for the chemical potentials, which is a convention: setting them by the host and some of those phases could move a heat by many times that much.", "Relaxing moves the nearest atoms: 6 O by 0.11 to 0.27 Å outwards. The Y ends 0.04 Å off the site, and as nearest neighbours has 6 O at 2.19 to 2.28 Å. By the cell's stress and the host's bulk modulus, each atom of Y would swell the crystal by 8.2 Å³, or 70% of a mean atom's volume. For the fixed cell's strain, 0.05 eV has been taken off its energy there. For a large misfit, larger cells changed the heats by up to 0.2 eV in our three tests, and may change them by more. The solute is set against the supercell relaxed without it, which lies 1.58 eV under the undistorted crystal. This state has no moments, and no run started with one on the solute.", "Its binding energy with a vacancy of Ta at 2.85 Å is 0.23 eV, so they attract. There the Y, which is on Ta, moves 0.27 Å towards the empty site. With other neighbours it is 0.02 eV for O at 2.08 Å and −0.03 eV for O at 2.00 Å. Each is counted from the solute and the vacancy in cells of their own, with every cell corrected for its strain. A lone vacancy takes −0.16 eV on Ta and 1.81 eV on O, in the growth for which the heat of solution is given. A kind that takes over 0.3 eV more than the cheapest is rare, and its binding doesn't count. Each cell is also set against the host as that relaxes once the cell's defects are undone. Against the undistorted host, the binding of 0.23 eV would be −0.97 eV. In the cell that gives the binding of 0.23 eV, one Ta lies 5.7 Å away, about as far as the supercell reaches, yet its bond to one O, which is 4.5 Å from the defect, goes from 2.08 to 1.96 Å. So the distortion may be that of the defect and its copies together, and a lone one's may differ.", "With a vacancy of O at 2.08 Å, a check fails. The crystal itself has a lower form, into which the defect lets it relax. With the atom put back, the supercell of 72 atoms relaxes to 11 meV per atom under the crystal, or 0.79 eV in all. There Ta has moved furthest, by 0.15 Å, and to within 0.1 Å the space group is C2/m. With a vacancy of O at 2.00 Å, a check fails. The crystal itself has a lower form, into which the defect lets it relax. With the atom put back, the supercell of 72 atoms relaxes to 22 meV per atom under the crystal, or 1.60 eV in all. There Ta has moved furthest, by 0.15 Å, and to within 0.1 Å the space group is I4_1/a. That bears only on the figures for a pair that doesn't count.", "No site between the atoms was calculated. Each cell was relaxed again after the Y, or a lone vacancy's neighbour, had been pushed 0.3 Å off its place, so that no symmetry could hold it. That lowered the cell's energy by 0.65 eV for the lone Y on Ta, 0.80 eV for the pair with a vacancy of O at 2.00 Å and 0.83 eV for the lone vacancy of O, and the results above are for those forms. That relaxation also gained 0.05 eV for the pair with a vacancy of Ta at 2.85 Å and 0.10 eV for the lone vacancy of Ta, but a later run or check failed there, so the results above leave that out. A lower form may still have been missed. Zero-point motion and the entropy of vibrations are left out.", "The remaining notes are on the crystal's structure and ground state.", "Another structure of this formula, in space group I4_1/a, lies 45 meV per atom below the crystal."]}, "run_times": {"this_property": ["Choice of a supercell: 3 s on 16 vCPUs (AMD EPYC).", "r²SCAN single point (6 atoms, 2,400 k-points): 10 s on 4 vCPUs (AMD EPYC).", "r²SCAN single point, 5 runs: from 33 s (71 atoms, 16 k-points, spin-polarised) to 7.7 min (71 atoms, 200 k-points, spin-polarised) on 16 vCPUs (AMD EPYC), summing to 14 min.", "r²SCAN single point, 2 runs (6 atoms, 2,400 k-points): 12 to 14 s each on 4 vCPUs (AMD EPYC).", "r²SCAN single point, 26 runs: from 30 s (72 atoms, 16 k-points, spin-polarised) to 11 min (71 atoms, 200 k-points, spin-polarised) on 16 vCPUs, summing to 73 min.", "r²SCAN relaxation in a fixed cell, 19 runs (16 k-points): from 27 s (72 atoms, 9 steps) to 6.0 min (71 atoms, spin-polarised, 20 steps) on 16 vCPUs (AMD EPYC), summing to 24 min.", "r²SCAN relaxation in a fixed cell, 5 runs (16 k-points): from 34 s (72 atoms, 7 steps) to 2.8 min (71 atoms, spin-polarised, 8 steps) on 16 vCPUs (AMD EPYC), summing to 6.6 min.", "Together these used 31 vCPU-hours.", "Its runs, timed or not, include those on the perfect crystal, but not any shared ones behind its elements' energies and its competing phases."]}}